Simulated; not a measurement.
{"formula": "Zn(NO3)2·2H2O", "space_group": "P2_1/c", "property": "band gap", "method": {"name": "HSE06, without phonons or spin–orbit coupling, but for the values that name the coupling", "program": "dft"}, "notes": ["The nitrate ion also absorbs light near 4.1 eV, by an excitation within the ion, which a band gap leaves out (in water at 303 nm: Holliman et al., 2017, Sci. Rep. 7, 11105).", "Coordinates of k are in the reciprocal axes of the conventional cell."], "structure": {"cell": {"a": 5.576, "b": 5.899, "c": 8.421, "beta": 89.32}, "sites": [["Zn", "2a", 0, 0, 0], ["N", "4e", 0.2541, 0.148, 0.6979], ["H", "4e", 0.2056, 0.6665, 0.892], ["H", "4e", 0.4118, 0.7197, 0.4837], ["O", "4e", 0.0486, 0.1111, 0.7577], ["O", "4e", 0.2406, 0.7552, 0.4908], ["O", "4e", 0.266, 0.2364, 0.07], ["O", "4e", 0.4365, 0.0764, 0.7584]], "relaxed_in": "r²SCAN+rVV10", "starting_structure": "a measured one from the Crystallography Open Database"}, "values": {"band_gap_eV": 5.42, "gap_type": "indirect, but nearly direct", "valence_top_at": "Γ", "conduction_bottom_at": "zone-boundary point k = (0, 0.5, 0.5)", "least_direct_gap_eV": 5.45, "least_direct_gap_at": "Γ", "band_gap_with_spin_orbit_eV": 5.41}, "ground_state": {"method": "r²SCAN+rVV10", "program": "dft", "energy_above_hull_meV_per_atom": 0, "band_gap_eV": 3.86, "magnetic_order": "none"}, "notes_on_the_results": {"notes": ["The gap with spin–orbit coupling is HSE06's, less the 0.01 eV that the coupling takes from the gap in r²SCAN on this structure.", "The remaining notes are on the crystal's structure and ground state.", "Its volume ends 6% smaller than in the measured structure from which it began. The calculation leaves out thermal and zero-point expansion."], "on_the_method": {"known_error": "In our tests on crystals other than halides to which it gave 4 to 6 eV, HSE06 missed 14 measured band gaps by 0.4 eV on average, nearly always too narrow, and 28 edges of absorption by as much, either way."}}, "run_times": {"this_property": ["HSE06 single point with band energies (30 atoms, 24 k-points, bands at 5 k-points): 35 s on 16 vCPUs (Intel Xeon).", "r²SCAN single point (30 atoms, 36 k-points): 12 s on 4 vCPUs (Intel Xeon 6975P-C).", "r²SCAN single point (30 atoms, 150 k-points): 6 s on 16 vCPUs (AMD EPYC).", "r²SCAN single point with band energies (30 atoms, 36 k-points, bands at 97 k-points): 7 s on 16 vCPUs (AMD EPYC).", "r²SCAN single point with band energies (30 atoms, 36 k-points, bands at 19 k-points): 10 s on 4 vCPUs (AMD EPYC 9R45).", "r²SCAN+SOC single point with band energies (30 atoms, 36 k-points, with a search for the band edges over many further k-points): 16 s on 16 vCPUs (AMD EPYC).", "Together these used 19 vCPU-minutes.", "Of these, the runs added for a study of the band edges with spin–orbit coupling (methods run: r²SCAN, r²SCAN+SOC) used 9.2 vCPU-minutes.", "A calculation may also rest on runs that weren't added for it."]}}